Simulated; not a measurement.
{"formula": "Ag2PdGeSe4", "space_group": "I-4", "property": "optical response and colour of a metal", "method": {"name": "r²SCAN+rVV10", "program": "dft", "known_error": "In our tests on 21 metals, its reflectance near 633 nm missed the measured one by 4 percentage points in the median, but by 19 to 28 in copper, TiN and AuAl₂, and in an earlier test by 38 in VN."}, "notes": ["The spectrum is that of independent particles, without local fields or spin–orbit coupling. The free electrons' damping isn't calculated, but taken as 0.1 eV. The transitions between bands are smeared by 0.1 eV, and their lifetimes, which would smooth peaks and dips, are left out.", "A reflectance is a flat surface's at normal incidence, and the colour is that of its mirror reflection in daylight. They and ε are means over polarisations. The film is free-standing and has that mean ε, and the sunlight is AM1.5G. The sphere is far smaller than the wavelength, and a value for a range is a mean over photon energy. The dip is the lowest clear local minimum from 390 to 750 nm, and its place is only rough.", "r²SCAN+rVV10 puts the filled d bands of Ag too high, so any transitions from them begin too low, in a true metal by some tenths of an eV.", "The lowest plasmon is taken as the first energy at which ε₁ rises through zero with an ε₂ under 2, or under 5 if that zero is sharp. The strongest peak of energy loss can lie far higher. Over 8 eV ε₁ often grazes zero, so the plasmon can be many eV wide, and another zero could have counted. Its energy hasn't been tested against measurement."], "values": {"unscreened_plasma_energy_of_free_electrons_eV": 2.65, "polarisation_of_plasmon_and_onset": "none, as they are those of the mean ε", "lowest_plasmon_eV": 14.39, "interband_onset_eV": null, "reflectance_percent": {"450 nm": 21, "550 nm": 21, "633 nm": 23, "650 nm": 24}, "permittivity_at_633_nm": {"ε1": 1.7, "ε2": 4.4}, "dip_in_reflectance": {"wavelength_nm": 490, "reflectance_percent": 20}, "interband_ε2": {"0.5 eV": 35, "0.75 eV": 23, "1 eV": 11, "1.25 eV": 4.2, "1.5 eV": 6.1, "2 eV": 4.3, "3 eV": 4.0, "5 eV": 6.6}, "colour_CIELAB": {"L*": 53, "a*": 3, "b*": 1, "C*": 3}, "sunlight_absorbed_by_an_opaque_piece_percent": 62, "daylight_through_a_10_nm_film_percent": 65, "width_of_hyperbolic_range_eV": 0.0, "absorption_of_a_small_sphere_in_water_um2_per_um3": {"400 to 700 nm": 17, "700 to 1350 nm": 17}, "mean_interband_ε2_from_800_to_2500_nm": 14}, "structure": {"cell": {"a": 5.764, "c": 11.741}, "sites": [["Ag", "2a", 0, 0, 0], ["Ag", "2c", 0, 0.5, 0.25], ["Pd", "2b", 0, 0, 0.5], ["Ge", "2d", 0, 0.5, 0.75], ["Se", "8g", 0.2248, 0.2546, 0.6276]], "relaxed_in": "r²SCAN+rVV10", "starting_structure": "a calculated one from the Alexandria database"}, "ground_state": {"method": "r²SCAN+rVV10", "program": "dft", "energy_above_hull_meV_per_atom": 143, "magnetic_order": "none"}, "notes_on_the_results": {"notes": ["The free electrons' plasma energy is 2.65 eV (2.6 across c and 2.7 along c). The mean ε₁ first rises through zero at 1.38 eV, but with an ε₂ of 5.5 that is too damped to count as a plasmon. The lowest zero that is sharp, or has little loss, is the plasmon at 14.39 eV.", "Up to 8 eV, the mean ε₂ of the transitions between bands has local peaks of 6.7 at 1.6 eV, 6.6 at 5.1 eV and 6.3 at 7.0 eV. It is already over 1 at 0.3 eV, the lowest energy that is looked at, so no onset is given. A clear window, in which it stays under 1 just above the plasmon, is looked for only where the plasmon lies under 5 eV.", "At 633 nm, depending on the polarisation, it reflects 21% across c and 26% along c, a contrast of 5 points.", "Between 0.5 and 5 eV, a small sphere of it in water absorbs with its most prominent peak at 1.25 eV, where its cross-section for each volume is 29 μm² per μm³ and ε is −2.9 + 4.4i for the polarisation that absorbs most. By 5 eV that cross-section has risen further, to 41. The sphere's plasmon needs ε₁ near −3.5 and a small ε₂.", "From 7.37 eV to 7.47 eV, ε₁ is negative for one polarisation and positive for another, and that is the widest of several such stretches. But to count as hyperbolic it has to be larger in size than ε₂ in both, and no such range is 0.05 eV wide. Within that stretch it comes nearest at 7.44 eV, where ε is 0.25 + 5.3i across c and −0.04 + 5.4i along c."]}, "run_times": {"this_property": ["r²SCAN+rVV10 single point with independent-particle optics (8 atoms, 432 k-points, 128 bands, k·p interpolation between the k-points): 2.5 min on 4 vCPUs (AMD EPYC)."]}}